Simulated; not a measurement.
{"formula": "KSbSeS", "space_group": "P-1", "property": "lattice thermal conductivity", "of": {"temperature_K": 600}, "method": {"name": "the phonons' Boltzmann equation with three-phonon, four-phonon and isotope scattering, and wave-like tunnelling between branches, on forces from r²SCAN+rVV10", "program": "The DFT code, phono3py 4.13 and FourPhonon 1.3, with our own scripts for the force constants", "known_error": "In our tests near 300 K, some in PBEsol, crystals that were too anharmonic for this method or had imaginary modes came out at 0.3 to 4 times the measured value."}, "notes": ["Se and S are ordered here on sites with like surroundings, over which a real sample may mix them at random. The conductivity is the ordered model's. Scattering by disorder is left out, so the disordered alloy's may be several times lower, above all where it mixes unlike masses.", "Wavevectors q are in the reciprocal axes of the conventional cell.", "The values leave out spin–orbit coupling.", "The remaining notes are on the crystal's structure and ground state.", "The gap in r²SCAN+rVV10 is typically 20 to 30% too narrow, by our tests."], "caution": "Some of these results are doubtful; see the notes after them.", "structure": {"cell": {"a": 6.284, "b": 6.502, "c": 7.036, "alpha": 113.87, "beta": 109.34, "gamma": 91.69}, "sites": [["K", "2i", 0.1473, 0.3618, 0.257], ["Sb", "2i", 0.4114, 0.0974, 0.7657], ["Se", "2i", 0.1994, 0.8737, 0.2813], ["S", "2i", 0.3668, 0.7281, 0.7743]], "relaxed_in": "r²SCAN+rVV10", "starting_structure": "a calculated one, made by putting other elements into a structure from the Materials Project or the Crystallography Open Database and relaxing it with the learned potential PET-OMat"}, "values": {"conductivity_W_per_m_K": null}, "ground_state": {"method": "r²SCAN+rVV10", "program": "dft", "energy_above_hull_meV_per_atom": 3, "magnetic_order": "none"}, "notes_on_the_results": {"notes": ["The conductivity isn't settled, since in displacements as large as thermal motion's at 600 K the cubic forces are 31.8% of the harmonic ones, and we trust force constants of the lattice at rest only up to 30%. The fitted force constants give no imaginary phonon.", "Its phonons' widths are on average 9.3% of their frequencies, where we trust this perturbation theory only up to 8%. The solution itself came to 0.73 W/(m K), as a mean over directions. That and the figures below may be far off, and count as no values. In our tests, crystals that were too anharmonic mostly came out at 0.4 to 0.9 times their measured conductivities, but CuI at 4 times. The force constants were fitted to the forces in 178 randomly displaced supercells, with Born charges found by perturbation theory with r²SCAN.", "By direction, the solution came to 0.69 W/(m K) along a, 0.69 along b and 0.92 along c, and its principal values are 0.57, 0.68 and 0.94. The lowest lies 40° from b.", "The heat capacity is 1.34 MJ/(m³ K). In displacements as large as classical thermal motion's, the cubic forces are 32% of the harmonic ones. The strongest bonds set that figure, which says little of a loosely held atom. Over all the modes, most of which carry little heat, the phonons' widths are on average 9.3% of their frequencies. Four-phonon collisions make 22% of the scattering of those that carry the heat.", "Half of the heat is carried by phonons below 30 cm⁻¹, and nine tenths below 115, in a spectrum that reaches 340 and whose widest gap runs from 244 to 313. Half is carried by free paths of over 5.9 nm, in modes that hold 2.1% of the heat capacity. Half is carried by phonons that are faster than 1.7 km/s, and half by those that live longer than 3.6 ps. These medians follow whichever modes still carry the heat, so more scattering can raise them.", "By frequency, in steps of 20 cm⁻¹ from zero, the shares of the heat are 28, 38, 8, 9, 5, 3, 3, 1 and 1%, with 5% above 180. By branch, counted from the lowest at each wavevector, the first 6 carry 31, 22, 18, 1, 6 and 5%, and the other 18 together 17%.", "These are the 8 modes with the largest shares of the heat on this mesh of 1,331 wavevectors, each with its number of equivalent wavevectors, its frequency, speed and lifetime, and their joint share: branch 3 at q = (0, 1/11, −1/11), ×2, 18 cm⁻¹, 3.5 km/s, 19 ps, 2.0%; branch 3 at q = (1/11, 0, −1/11), ×2, 18 cm⁻¹, 3.2 km/s, 17 ps, 1.5%; branch 2 at q = (1/11, 0, 0), ×2, 10 cm⁻¹, 2.7 km/s, 15 ps, 1.0%; branch 2 at q = (0, 0, 1/11), ×2, 10 cm⁻¹, 1.9 km/s, 36 ps, 1.0%; branch 3 at q = (1/11, 0, 0), ×2, 16 cm⁻¹, 2.9 km/s, 13 ps, 0.9%; branch 3 at q = (0, 1/11, 0), ×2, 15 cm⁻¹, 2.7 km/s, 14 ps, 0.9%; branch 3 at q = (0, 0, 1/11), ×2, 21 cm⁻¹, 3.9 km/s, 6.9 ps, 0.8%; branch 3 at q = (1/11, 1/11, −1/11), ×2, 20 cm⁻¹, 2.8 km/s, 13 ps, 0.8%. The modes nearest Γ also stand for the longer waves that the mesh misses, so their shares, and those of the lowest frequencies, depend on the mesh. The four-phonon rates are sampled at random, so the lifetime and share of a mode that is scattered mostly that way can be far off.", "It would be 25% higher without four-phonon scattering, the same with one isotope of each element, and 1% lower by relaxation times, which treat every collision as resisting the flow. Tunnelling between modes gives 24% of it, or 0.18 W/(m K), which is left out of the shares of the heat above. Our own correction for the longest sound waves, which phono3py's mesh samples poorly, gives 6% of the conductivity. In grains of 100 nm, whose walls scatter every phonon, it is 0.67 W/(m K), or 92% as much. That includes 0.18 W/(m K) of tunnelling, which was calculated again with the walls' scattering added to the modes' widths. Of the heat in those grains, tunnelling aside, half is carried below 32 cm⁻¹ and nine tenths below 121, and the lowest three branches carry 67%. With tunnelling, the conductivity within such a grain is 0.64 W/(m K) along a, 0.64 along b and 0.83 along c. Tunnelling isn't calculated again for the mean values without four-phonon scattering and with one isotope of each element, but is held at 0.18 W/(m K).", "By the fitted force constants, the lowest optical mode at Γ is 45 cm⁻¹, with 56% of its kinetic energy on Sb and 35% on Se; and the lowest mode of the waves that double the cell, at q = (0, 1/2, 1/2), is 20 cm⁻¹, with 45% of its kinetic energy on Sb, 21% on K, 21% on S and 13% on Se. Under 40 cm⁻¹ the fit can be off by tens of cm⁻¹, and can hide a weak instability. A mode can be low because its atoms are heavy, so these shares needn't show which atom is held most loosely.", "At 600 K its phonons are strongly damped. Heat then also shifts their frequencies, which is left out, and can change the value by a third or more.", "A separate calculation of its harmonic spectrum, by frozen waves, found no imaginary mode at its own wavevectors."]}, "run_times": {"this_property": ["Drawing of randomly displaced supercells: 2 s on 4 vCPUs (AMD EPYC).", "r²SCAN+rVV10 single point, 162 runs: from 7 s (32 atoms, 2×2×2 k-mesh) to 48 s (40 atoms, 9 k-points) on 16 vCPUs (Intel Xeon), summing to 44 min.", "r²SCAN+rVV10 single point, 20 runs (24 atoms): from 15 s (2×2×2 k-mesh) to 35 s (9 k-points) on 4 vCPUs (Intel Xeon), summing to 8.2 min.", "r²SCAN DFPT permittivity and Born charges with their ground state (8 atoms, 64 k-points, further k-points of its own for the field's response): 71 s on 16 vCPUs (Intel Xeon).", "phono3py and FourPhonon, phonon Boltzmann transport with three-phonon scattering and randomly sampled four-phonon processes, after a fit of force constants to given forces (8 atoms, 1,331 three-phonon q-points): 6.8 min on 16 vCPUs (Intel Xeon).", "Together these used 14 vCPU-hours."]}}